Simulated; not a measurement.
{"formula": "Sr3(PO4)2", "space_group": "R-3m", "property": "point defect", "of": {"defect": "interstitial O"}, "method": {"name": "r²SCAN supercell at one k-point, searched from several starting structures in PBEsol, relaxed in VASP, given its energies by single points in our DFT code, corrected for its size, and set against HSE06's band edges", "program": "VASP 6.6.1 for the supercells' structures, with our DFT code for their energies, our DFT code for the band edges and the permittivity, and pydefect 0.10.1 for the correction", "known_error": "This sort of defect wasn't checked systematically, but donors' levels deeper than 0.1 eV were 0.4 eV from measured ones on average, and anion vacancies' 0.6 eV; formation energies were 0.5 eV off for Schottky and Frenkel pairs, nearly all in halides, and a like calculation of neutral oxygen vacancies was 0.8 eV off. All those tests but the oxygen vacancies' had VASP's energies for the supercells, and not our DFT code's. The cells weren't relaxed again in our DFT code, which would usually change the energies only slightly. A capture's relaxation and emission peak are more sensitive to that."}, "notes": ["Charges from +2 to −2 were calculated, in a supercell of 78 atoms whose images lie 10.6 Å apart. There, at one mean-value k-point, away from Γ, VASP relaxed 16 defect structures with PBEsol, and then, with r²SCAN, the best at each charge that the defect held. A relaxation stops, often at its first step in the second functional, once it is predicted to gain under 4 meV more in the first or 8 meV in the second, and that gain is counted. One that runs out of steps may have up to 50 meV left. The size correction (after Kumagai and Oba) uses a static permittivity of 8.3 to 19.8 by axis.", "The remaining notes are on the crystal's structure and ground state.", "The gap in r²SCAN is typically 20 to 30% too narrow, by our tests."], "caution": "Some of these results are doubtful; see the notes after them.", "structure": {"cell": {"a": 5.391, "c": 19.821}, "sites": [["Sr", "3a", 0, 0, 0], ["Sr", "6c", 0, 0, 0.2066], ["P", "6c", 0, 0, 0.4067], ["O", "6c", 0, 0, 0.3294], ["O", "18h", 0.156, 0.844, 0.5668]], "relaxed_in": "r²SCAN", "starting_structure": "a measured one from the Crystallography Open Database"}, "values": {"host_band_gap_eV": 7.44, "stable_charges": [2, 1, 0, -2], "further_charges_may_be_stable": true, "transition_levels": [{"charges": "+2/+1", "above_valence_band_eV": 0.34, "below_conduction_band_eV": 7.1}, {"charges": "+1/0", "above_valence_band_eV": 1.36, "below_conduction_band_eV": 6.08}, {"charges": "0/-2", "above_valence_band_eV": 3.39, "below_conduction_band_eV": 4.05}], "formation_energy_with_fermi_level_at_valence_band_top_eV": {"+2": 1.53, "+1": 1.87, "0": 3.23, "-1": 6.7, "-2": 10.01}, "formation_energy_with_fermi_level_in_mid_gap_eV": 2.57, "growth_for_these_energies": {"favours_the_defect": "most", "chemical_potentials_from_elements_at_0_K_eV": {"O": -1.1}, "in_equilibrium_with": ["O₂ gas at 1000 K and 1 bar"]}, "opposite_growth": {"chemical_potentials_from_elements_at_0_K_eV": {"O": -4.31}, "in_equilibrium_with": ["solid SrO from the Materials Project", "solid SrP from the Materials Project"], "adds_to_formation_energy_eV": 3.21}, "unpaired_electrons": {"+2": 0, "+1": 1, "0": 0, "-2": 0}, "capture_of_a_carrier": {"charge_before": 0, "captures": "electron", "zero_phonon_line_eV": 3.97, "relaxation_energy_eV": null, "mean_phonon_energy_meV": null, "huang_rhys_factor": null, "classical_barrier_to_nonradiative_capture_eV": null, "emission_peak_if_radiative_eV": null, "emission_width_at_300_K_eV": null}}, "ground_state": {"method": "r²SCAN", "program": "our DFT code", "energy_above_hull_meV_per_atom": 0, "magnetic_order": "none"}, "notes_on_the_results": {"notes": ["Aligned by the mean electrostatic potential, HSE06's valence-band top lies 0.83 eV below r²SCAN's, and its conduction-band bottom 0.17 eV above r²SCAN's, whose gap is 6.44 eV with the supercell's settings. Unless it is said below, a deep level stays put while those edges move, so its depth changes by that edge's shift.", "The formation energies and levels are from single points in our DFT code with r²SCAN, at the same k-point, on the structures that VASP relaxed: the perfect cell's and the defect's at charges of +2, +1, 0, −1 and −2. The elements' energies are our DFT code's too, as the chemical potentials are. The structures, the spins, the orbitals that decide which states count and the relaxation that follows a capture are VASP's. So are r²SCAN's own gap and band edges above, and the energy by which the perfect crystal traps a carrier, which therefore compares only roughly with the energies here.", "The level (0/−2) takes more than one electron at once, but there the charge −1 lies 0.08 eV higher, so near that a negative U isn't shown.", "At a charge of −2, it has 1 P at 1.69 Å and 1 Sr at 2.47 Å, and 2 O atoms have moved 0.7 to 0.8 Å away from it. At a charge of 0, it has 1 O at 1.50 Å. At a charge of +1, with one unpaired electron and 52% of the atoms' spin on one O, it has 1 O at 1.37 Å. At a charge of +2, it has 2 O at 1.42 to 1.55 Å.", "From its element at 0 K, whatever else that would form, it costs 1.10 eV less.", "At a charge of 0 the defect can capture an electron from the conduction-band bottom, which frees 3.97 eV. The energy that the atoms then give to phonons is uncertain, since before they move the captured carrier may lie partly in a band, so it isn't given, and nor is what follows from it. Any error in HSE06's gap passes into these energies. This capture is at the level (0/−1), 3.47 eV above the valence-band top and 3.97 eV below the conduction-band bottom. That isn't among the levels above, since the state at a charge of −1 misses being stable by 0.08 eV where it comes nearest. In that state, with one unpaired electron and 89% of the atoms' spin on two O, it has 2 P at 1.81 to 2.65 Å, 1 O at 1.99 Å and 3 Sr at 2.68 to 2.71 Å, and one O atom has moved 0.8 Å away from it. The electron is taken from its band's edge, though by this method it first traps itself in this crystal, by 0.70 eV, which would lower the zero-phonon line by as much.", "O₂ is taken as no richer than at 1000 K and 1 bar, and all else is at 0 K. With the Fermi level less than 2.43 eV below the conduction-band bottom its energy is below zero, so it would form until it had pushed the Fermi level back.", "The level (+2/+1) lies inside r²SCAN's own valence band, and would leave the gap if it moved with that edge to HSE06's. By this method, the last hole at a charge of +2 is bound hardly more deeply, if at all, than one that traps itself in the perfect crystal, which gains 0.99 eV with its self-interaction avoided. So it may belong or pass to the host, and that charge may not be stable. Each charge's spin was chosen at a k-point that splits degenerate levels, and in PBEsol unless another came close there, so a higher one may be the true one. Only its likeliest places were calculated, so a lower one may have been missed. Only the nearest neighbours are listed, so longer bonds may be left out. HSE06 often makes so wide a gap too narrow, by a few tenths of an eV or, in the widest, by over 2 eV, so levels may lie further from one edge or both than is given, and one just inside the true gap may be missed. The edges' error also passes into the formation energies of charged states, and of those with a shallow or localised carrier."]}, "run_times": {"this_property": ["Our DFT code, r²SCAN single point, 7 runs: from 6 s (13 atoms, 108 k-points) to 3.1 min (79 atoms, 1 k-point, spin-polarised, charged cell) on 4 vCPUs, summing to 11 min.", "Our DFT code, HSE06 single point with band energies (13 atoms, 36 k-points, bands at 3 k-points): 30 s on 16 vCPUs (AMD EPYC).", "Our DFT code, r²SCAN single point with band energies (13 atoms, 128 k-points, bands at 4 k-points): 10 s on 4 vCPUs (AMD EPYC).", "Our DFT code, r²SCAN DFPT Γ-point phonons, permittivity and Born charges with their ground state (13 atoms, 108 k-points, further k-points of its own for the field's response): 18 s on 16 vCPUs (AMD EPYC).", "pydefect, finite-size charge corrections, 17 runs: 2 to 4 s each on 4 vCPUs (AMD EPYC), summing to 45 s.", "Its runs, timed or not, include those on the perfect crystal, and any on an element, but not those behind its hull of competing phases."]}}